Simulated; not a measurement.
{"formula": "LaY3", "space_group": "P-6m2", "property": "Bader charges", "method": {"name": "r²SCAN, with Bader's analysis of the density", "program": "our DFT code", "known_error": "In our tests on over 100 crystals, our DFT code's and VASP's mean charges of an element differed by 0.01 e in the median, and by about 0.3 e at most, in perchlorates, where our DFT code's match a calculation with all the electrons."}, "notes": ["A Bader charge is not an oxidation state: in a salt it's usually smaller, and in an alloy it also counts how the atoms share the space.", "Our own script averages the atoms' charges, and gives any maximum of the density on a bond between two like atoms of a non-metal or metalloid to those atoms.", "The remaining notes are on the crystal's structure and ground state.", "r²SCAN can give a metal moments that are too large, or that the real one lacks, and can choose the wrong order."], "caution": "Some of these results are doubtful; see the notes after them.", "structure": {"cell": {"a": 3.692, "c": 11.824}, "sites": [["La", "1a", 0, 0, 0], ["Y", "1b", 0, 0, 0.5], ["Y", "2h", "1/3", "2/3", 0.2576]], "relaxed_in": "r²SCAN", "starting_structure": "a calculated one from the Alexandria database"}, "values": {"mean_charges_e": null}, "ground_state": {"method": "r²SCAN", "program": "our DFT code", "energy_above_hull_meV_per_atom": 29, "magnetic_order": "ferrimagnetic", "kind_of_order_is_decided_in_this_method": false}, "notes_on_the_results": {"notes": ["A run for this analysis departs from the ground state's: a moment differs by 0.60 μB. So one of the two isn't converged, or they are in different states. For that reason its figures, which follow, don't count as the crystal's values.", "Bader charges, in e, as each element's mean: La −0.08.", "The density has maxima away from the nuclei, whose 0.38 electrons per formula unit belong to no atom.", "Some are so faint that a small change of the density could remove them. Y has +0.15 e with them and about +0.03 without, so its charge is not settled.", "The atoms' regions have mean volumes, in Å³, of: La 38.0 and Y 32.6. They leave out 3% of the cell, where the density is under 0.001 electrons per bohr³ or belongs to no atom.", "The remaining notes are on the crystal's structure and ground state.", "The magnetic order is undecided, since the lowest states are too close to rank with confidence.", "In its magnetic order, a distortion shifts atoms by up to 0.02 Å, which is averaged out in the structure that is given."]}, "run_times": {"this_property": ["Our DFT code, r²SCAN single point with Bader charges, 2 runs (4 atoms, 1,944 k-points, spin-polarised): 3.0 to 7.0 min each on 16 vCPUs (Intel Xeon)."]}}